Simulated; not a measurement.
{"property": "XPS core-level shifts at a defect", "host": "diamond", "formula": "C", "space_group": "Fd-3m", "defect": "an interstitial B", "symbol": "B_i(+1)", "charge": 1, "series": ["Core-level shifts of B in diamond"], "method": "Every value is calculated by DFT, and not measured, in the plane-wave PAW program VASP 6.6.1. The cell has 216 sites, on a lattice from r²SCAN in our DFT code, with one mean-value k-point, a cutoff of 410 eV and the PAW files B_GW and C. The start is the lowest state of this charge in an earlier search of many sites, shapes and spins, in r²SCAN and HSE06. Its relaxation is in the meta-GGA r²SCAN, as a closed shell. That state's bonds, charges and core levels are used to choose at most three atoms, within 5.5 Å of the defect. On that structure, r²SCAN, the screened hybrid HSE06 and the GGA PBEsol give each one's binding energy as the difference of two total energies (ΔSCF), without and with a whole core hole. Its electron leaves the cell, the valence electrons relax, and the atoms and the other core electrons are held. The hole has no spin, and there is no spin–orbit coupling. Such an energy holds a constant of the PAW file, so only its shift is given, from a reference in the same supercell. Our own code aligns each cell with the perfect one by its far atoms' core levels, and takes out the potential of a charged defect's images, as Kumagai and Oba's point charges (Phys. Rev. B 89, 195205) in the crystal's calculated static permittivity. The warm-ups start from neutral atoms' density, which in a charged cell draws a harmless warning from VASP's mixer (BRMIX).", "definitions": "A positive shift is to a higher binding energy. It's that between two peaks of one sample, with one Fermi level, in the limit of few defects. A defect that moves the Fermi level also moves all the peaks together, which isn't counted. A charged defect's own potential is counted, with no screening by free carriers or by a nearby defect of the other sign. The initial-state part is from the Kohn–Sham core level in the ground state, and the screening part is the rest, which is negative where the electrons screen the hole better than at the reference. The final state is the one that an SCF with a closed shell reached, and there are no satellites, widths or intensities. Few atoms lie beside a dilute defect, so a shift doesn't show that its peak could be seen. A small v is a vacancy.", "lab_check": "This method missed its lab check, whose mark was a mean miss of 25%. On 36 shifts of a host's atom with one or two known bonds changed, r²SCAN's mean miss was 0.63 eV, or 56% of the measured shifts' mean size (59% in HSE06 and 52% in PBEsol). Of the 34 that were measured at 0.3 eV or more, it gave 33 the right sign and 1 almost no shift, but it gave the smaller shift of Si–H in silicon the wrong sign. All are lines of O, C, Si, Ge or As, so no metal's line was checked, and none was measured at a lone defect in a bulk crystal. They are of the same bond at a surface, at an interface or in a film, where its strain, screening and charge differ. Our shift was too large in 13 of the 14 where our defect was charged (mostly O–H), and too small in 15 of the 22 where it was neutral. On 6 shifts between two forms of a guest, mostly in heavily doped or implanted samples, r²SCAN's mean miss was 2.55 eV (89%), with every sign right. Most of that miss is from two shifts in SiO₂ between forms of opposite charge, which it made about 2.5 times too large.", "known_error": "In our tests in r²SCAN, a cell about twice as large moved 35 shifts at 16 charged defects by a mean 0.02 eV (1.5% of their mean size) and at most 0.08, and 12 shifts at 6 neutral ones by a mean 0.04 eV (6%) and at most 0.15, at a deep defect in silicon. A cutoff of 600 eV with harder PAW files for the light elements moved 20 shifts by a mean 0.01 eV (0.7%). Like atoms' core levels in the perfect cells differ by up to 0.04 eV, and mostly by under 0.01, so a shift of under 0.1 eV means little. Searching 47 defects again, with three times the random moves, found a state that was over 0.1 eV lower at 5 of their 154 stable charges (3%), all in oxides.", "notes": ["With one k-point, atoms that should be alike beside a deep defect in silicon can differ in their places and shifts, and the most shifted of them is the one given. This host has shown the same error.", "In our test on one pair of gas molecules, the frozen core of this PAW file for B made the B 1s shift 7% larger than all-electron ΔSCF's in PySCF."], "lines": [{"line": "B 1s", "atom": "B1", "which": "the defect's own B", "neighbours_in_r²SCAN": "3 C at 1.32 to 1.46 Å", "against": "the line of B_C(-1) in the same crystal", "note": "With the hole the far atoms feel only part of the charge that they do of a hole in the perfect crystal (73% in PBEsol). So some charge may have fallen towards that hole, or another final state may lie close by, and this shift is less sure.", "shift_eV": {"r²SCAN": 3.8, "HSE06": 3.97, "PBEsol": 3.61}, "agreement_between_methods": "The three methods agree on the sign. They span 0.36 eV, or 9% of their mean size.", "parts_in_r²SCAN_eV": {"initial_state": 3.89, "screening": -0.09}, "alignment_and_images_included_in_r²SCAN_eV": 1.34, "reference_sites_in_r²SCAN": [{"neighbours": "4 C at 1.58 Å"}]}, {"line": "C 1s", "atom": "C2", "which": "the C whose bonds the defect changes most, or one of several such, which is on or near a site of its own, 1.3 Å from the nearest part of the defect", "neighbours_in_r²SCAN": "1 B at 1.32 Å and 2 C at 1.40 Å", "against": "the line of C in the perfect crystal", "no_value": {"r²SCAN": "With the core hole, the far atoms feel about half of the usual charge or less, by a rough test of ours. So unless a filled defect level is only polarised, the valence band may have given the defect much of an electron, leaving a hole spread over the cell, whose energy this cell can't give."}}, {"line": "C 1s", "atom": "C9", "which": "of the C at and around the defect, the one with the largest initial-state shift, which is on or near a site of its own, 2.2 Å from the nearest part of the defect", "neighbours_in_r²SCAN": "4 C at 1.40 to 1.58 Å", "against": "the line of C in the perfect crystal", "shift_eV": {"r²SCAN": 1.32, "HSE06": 1.35, "PBEsol": 1.26}, "agreement_between_methods": "The three methods agree on the sign. They span 0.09 eV, or 7% of their mean size.", "parts_in_r²SCAN_eV": {"initial_state": 1.34, "screening": -0.02}, "alignment_and_images_included_in_r²SCAN_eV": 0.67, "reference_sites_in_r²SCAN": [{"neighbours": "4 C at 1.54 Å"}]}], "structure_in_r²SCAN": {"shape": "One B lies 0.69 Å from a 4-fold site of C, with 3 C at 1.32 to 1.46 Å. Of the host's other atoms, these have drawn apart: C–C from 1.54 to 2.21 Å and C–C from 1.54 to 2.21 Å.", "largest_force_eV_per_Å": 0.02, "triplet_above_the_closed_shell_at_this_structure_and_k_point_eV": 1.66, "nearest_and_most_shifted_atoms": {"columns": "atom, x, y and z (Å from the defect's middle), and initial-state shift (eV; B 1s and C 1s) from its own site in the perfect crystal, or for one of the defect's own atoms from its reference", "rows": ["B1 0.000 0.000 0.000 +3.89", "C2 0.002 -1.321 0.000 +0.68", "C3 -0.990 0.388 -0.996 +0.28", "C4 0.996 0.387 0.991 +0.29", "C5 -1.833 1.173 -0.010 +0.97", "C6 0.011 1.173 1.835 +0.97", "C7 -0.007 1.174 -1.837 +0.95", "C8 1.839 1.173 0.008 +0.95", "C9 0.940 -1.762 -0.937 +1.34", "C10 -0.934 -1.765 0.937 +1.33", "C11 -0.899 2.030 0.901 +0.82", "C12 0.905 2.030 -0.903 +0.81", "C13 -1.760 -0.693 1.762 +1.13", "C14 1.764 -0.692 -1.762 +1.14", "C15 -1.785 -0.671 -1.789 +0.94", "C16 1.790 -0.672 1.786 +0.94", "C17 -1.829 -2.551 -0.011 +1.03", "C18 -0.008 -2.550 -1.832 +1.04", "C19 0.013 -2.551 1.832 +1.03", "C20 1.835 -2.550 0.010 +1.04"]}, "references": {"B_C(-1)": "One B lies on a 4-fold site of C, with 4 C at 1.58 Å."}, "primitive_cell_Å": ["0.0000 1.7799 -1.7799", "-1.7799 -1.7799 0.0000", "0.0000 1.7799 1.7799"], "supercell_matrix": [[-3, 0, 3], [-3, 0, -3], [-3, -6, -3]], "nearest_image_Å": 10.7}, "run_times": ["r²SCAN relaxation in VASP, with core levels and a triplet's single point, 2 runs (216 to 217 atoms): 262 to 390 s each on 16 vCPUs (AMD EPYC).", "r²SCAN relaxation of the perfect cell in VASP, with core levels and Bader charges (216 atoms): 156 s on 16 vCPUs (AMD EPYC).", "r²SCAN single point in VASP, and its Bader charges in critic2 (216 atoms): 141 s on 16 vCPUs (AMD EPYC).", "r²SCAN single points without a core hole and with each, in VASP, from a semilocal warm-up, 3 runs (216 to 217 atoms): 139 to 318 s each on 16 vCPUs (AMD EPYC, Intel Xeon).", "HSE06 single point without a core hole, in VASP, from a semilocal warm-up, 3 runs (216 to 217 atoms): 299 to 847 s each on 16 vCPUs (AMD EPYC).", "HSE06 single point with a core hole, in VASP, from a semilocal warm-up, 4 runs (216 to 217 atoms): 296 to 358 s each on 16 vCPUs (AMD EPYC).", "PBEsol single points without a core hole and with each, in VASP, from a semilocal warm-up, 3 runs (216 to 217 atoms): 114 to 156 s each on 16 vCPUs (AMD EPYC).", "PBEsol single point without a core hole, in VASP, from a semilocal warm-up (216 atoms): 80 s on 16 vCPUs (AMD EPYC)."]}